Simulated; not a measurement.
{"formula": "GaV4Se8", "space_group": "F-43m", "property": "the paramagnet's gap, local moments and mass enhancement, from its d electrons' repulsion", "method": {"name": "DFT+DMFT, starting from the crystal as relaxed in r²SCAN", "program": "w2dynamics 1.1.5; Quantum ESPRESSO 7.5; TRIQS 4.0.2", "settings": {"double_counting": "fixed", "kelvin": 600, "anion_u": true}, "run_in": "r²SCAN+DMFT at 600 K with a fixed double counting", "by_quantity": ["band gap, Sommerfeld coefficient: r²SCAN+DMFT at 600 K with a fixed double counting, paramagnetic"], "in_general": "Dynamical mean-field theory solves open d shells' density–density repulsion by quantum Monte Carlo, without magnetic order, spin–orbit coupling or correlations between atoms. It starts from DFT, with a fixed U lowering anions' p levels. U is from linear response (±0.5 eV), and J 70% of the atom's. Gaps are mostly within 1 eV of measurement (Fe₂O₃'s is nearly doubled), γ within about threefold. Some Mott insulators stay metallic. Its bands are r²SCAN's, or PBEsol's if that loop fails, lets a d count run away or loses a high spin. In our tests its gaps on r²SCAN's and PBEsol's bands differed by up to about 0.8 eV, either way. On r²SCAN's its γ was lower in 9 of 10 metals, typically by 15%, and so further below measurement in 8. On r²SCAN's bands over a third of the high-spin oxides of Mn, Fe and Co didn't settle, and so got no values. On PBEsol's, the fluoride MnF₂'s gap is 2 to 4 eV too narrow. Quantum ESPRESSO gives the bands and U. TRIQS gives the orbitals and lattice sums, and w2dynamics the Monte Carlo, which TRIQS repeats. Our own scripts run the loop, fit the self-energy, and derive gaps, masses and γ.", "caveats": ["Peaks that lie over 1 eV away are rough, and may merge.", "A broad band may give none, though it holds many states. A lasting moment is the square root of the spin's correlation over an imaginary time of ħ/2kT.", "The ground state's runs didn't search the filling of the open d or f shell, so a state of lower energy, perhaps with a gap, may have been missed.", "Hund's coupling, the double counting and the use of a U on anions were chosen here to suit measured gaps, masses and heat capacities, perhaps including this crystal's."]}, "notes": ["DFT+DMFT of the paramagnet at 600 K, by w2dynamics and TRIQS on Quantum ESPRESSO's r²SCAN bands without spin (with a GGA's pseudopotentials). The p levels are lowered by a fixed U, from linear response in other compounds: 3 eV on Se. The d shells have U from linear response in PBEsol and J at 70% of the free atom's: 5.0 and 0.64 eV for V. The double counting is fixed at the bands' own d counts, which holds the shells near those, in place of the density's feedback."], "values": {"paramagnet's_state_by_DMFT_(insulator_semimetal_bad_metal_damped_metal_or_Fermi_liquid)": "damped metal", "paramagnet's_gap_by_DMFT_in_eV": 0, "magnetic_ions'_share_of_the_states_at_the_poorer_edge_of_the_gap_by_DMFT_taken_as_0_if_there_is_no_gap_or_a_wide_band_sets_it_in_%": 0, "mass_enhancement_by_DMFT": 2.4, "electronic_heat_capacity_coefficient_γ_by_DMFT_per_formula_unit_in_mJ/(mol_K²)": 72.8, "paramagnet's_largest_lasting_local_moment_along_one_axis_by_DMFT_in_μB": 1.0, "largest_instantaneous_local_moment_along_one_axis_by_DMFT_in_μB": 2.03}, "structure": {"cell": {"a": 10.202}, "sites": [["Ga", "4a", 0, 0, 0], ["V", "16e", 0.396, 0.396, 0.396], ["Se", "16e", 0.1365, 0.1365, 0.1365], ["Se", "16e", 0.6307, 0.6307, 0.6307]], "relaxed_in": "r²SCAN", "starting_structure": "a measured one from the Crystallography Open Database"}, "notes_on_the_results": {"notes": ["The paramagnet has no gap. Within a few kT of the Fermi level it has 0.66 states per eV per atom, against 0.89 in the bands. Its quasiparticles are 2.4 times as heavy as band electrons. Without that mass, but shifted by the self-energy and interpolated onto a finer mesh, their bands would have 0.99 states per eV per atom over about 0.1 eV at the Fermi level, or 12.8 per formula unit. With the mass, that gives a γ of 72.8 mJ/(mol K²) per formula unit, or 5.6 per atom, to which phonons would add. Those shifted bands' states are 93% V d, and the mass is the mean over them of each orbital's own, which is 1 − Im Σ/ω at the first Matsubara frequency, with 1 for the rest. With neither the mass nor the shift, the same sum gives 13.2 states per eV per formula unit, and a γ of 31.2. The quasiparticles are short-lived at 600 K, which makes it a damped metal, and the mass and γ rough. Their scattering rate, as a half-width, is 1.3 kT. Extrapolated to zero frequency, −Im Σ keeps 73% of its value at the first Matsubara frequency. That part is scattering, so at this temperature most of the added mass is only apparent. They count as short-lived beyond 50%, if that rate is also over 0.5 kT.", "V's d shell holds 3.61 electrons with its share of the bonds (3.64 in the bands), and that number fluctuates by ±0.90. Electrons in each orbital, lowest level first, with its mass enhancement: t₂g 0.85 (2.6); t₂g 0.78 (2.5) × 2; eg 0.60 (1.2) × 2.", "V's moment is 2.03 μB at any instant, as a root mean square along one axis, and 0.99 μB of that lasts rather than being screened. Independent electrons with these occupations would have 1.51 μB at any instant. Its d states peak at about −2.6, +0.0 and +1.6 eV from the Fermi level. Peaks that lie over 1 eV away are rough, and may merge. A broad band may give none, though it holds many states. A lasting moment is the square root of the spin's correlation over an imaginary time of ħ/2kT. In a Fermi liquid it shrinks on cooling, and under about 0.15 μB it can't be told from zero."]}, "run_times": {"this_calculation": ["Quantum ESPRESSO, DFPT@PBEsol linear-response Hubbard U with its ground state (13 atoms, 1 perturbed atom, coarse k- and q-meshes): 2.6 min on 16 vCPUs (AMD EPYC)."]}}